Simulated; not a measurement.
{"formula": "RbVCl3", "space_group": "P6_3/mmc", "property": "orbital make-up of the electronic states", "method": {"name": "r²SCAN+U+rVV10 (U = 1 eV on V), with Löwdin's projections of the states", "program": "our DFT code", "known_error": "In our tests on eleven compounds of Cr to Ni, VASP's U, which acts on other orbitals than our DFT code's, gave the d states 1 to 9 points more of the valence edge, in one made the lowest empty state another band's, and moved the d states' centre up by up to 0.4 eV and the anion's p down by up to 0.6 in the five where those were compared, while another choice of orbitals often changes a share by 10 to 60% of itself."}, "notes": ["Our DFT code projects the states on free atoms' orbitals, made orthogonal by Löwdin's method, and our own script averages over energy, so counts and shares are approximate.", "A shell's centre is the mean energy of the middle 80% of its filled states, over all its element's atoms, and its marks are the means around their 10% and 90% points. Its count includes its share of the bonds, so a formally empty shell has one too.", "Energies are from the valence-band top, and states are counted down to −17 eV. A shell may have gaps between its marks, so its centre is a mean and needn't be a level. Weight in a distant band can pull a mark far out, and the centre too.", "The U lowers the filled states of the shell that it acts on and raises the empty ones, so these figures depend on its size.", "The shares of the highest filled and the lowest empty state are means over any states that are degenerate with them. Those within 0.3 eV can differ, since a flatter band nearby can outweigh that state.", "The rest of the states lies in shells that aren't named, such as most elements' outer s, or in no orbital, as between the atoms. Most metals' empty p shells aren't projected on, so their neighbours' counts and shares take in part of that weight.", "These states are calculated without spin–orbit coupling, which would split Rb 4p.", "The remaining notes are on the crystal's structure and ground state.", "In our tests on five chlorides and bromides, the gap in r²SCAN with a U was up to 1.5 eV too narrow.", "r²SCAN+U+rVV10 can choose the wrong magnetic order, or give one to a crystal that really has none."], "structure": {"cell": {"a": 6.988, "c": 5.953}, "sites": [["Rb", "2c", "1/3", "2/3", 0.25], ["V", "2a", 0, 0, 0], ["Cl", "6h", 0.8361, 0.6722, 0.25]], "relaxed_in": "r²SCAN+U+rVV10 (U = 1 eV on V)", "starting_structure": "a measured one from the Crystallography Open Database"}, "values": {"filled_shells": {"Rb 4p": {"electrons_per_atom": 6.0, "centre_eV": -10.73, "lower_mark_eV": -10.8, "upper_mark_eV": -10.7}, "V 3d": {"electrons_per_atom": 3.7, "centre_eV": -1.04, "lower_mark_eV": -4.5, "upper_mark_eV": -0.1}, "Cl 3p": {"electrons_per_atom": 5.6, "centre_eV": -3.65, "lower_mark_eV": -4.9, "upper_mark_eV": -2.6}}, "shares_within_0.3_eV_of_the_valence_band_top_percent": {"V 3d": 86, "Cl 3p": 13, "the rest": 1}, "shares_within_0.3_eV_of_the_conduction_band_bottom_percent": {"V 3d": 80, "Cl 3p": 12, "the rest": 8}, "shares_of_the_highest_filled_state_percent": {"V 3d": 85, "Cl 3p": 14}, "shares_of_the_lowest_empty_state_percent": {"V 3d": 78, "Cl 3p": 10, "the rest": 11}}, "ground_state": {"method": "r²SCAN+U+rVV10", "program": "our DFT code", "energy_above_hull_meV_per_atom": 0, "magnetic_order": "antiferromagnetic"}, "notes_on_the_results": {"notes": ["The highest energy at which Rb 4p holds most of the states is −10.65 eV, and the next band begins 4.85 eV above that."]}, "run_times": {"this_property": ["Our DFT code, r²SCAN+U+rVV10 single point with density of states (20 atoms, 60 k-points, 400-point k-mesh for the density of states, spin-polarised): 55 s on 16 vCPUs (AMD EPYC)."]}}